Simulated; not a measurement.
{"step": "RhCl(CO)2* + O* → RhCl(CO)* + CO2*", "covered_by": "O*, 10 in the cell, or 9.9 a nm²", "face": "Rh(111)", "about": "Part of a network of reactions for the thermal atomic layer deposition of Rh on itself. The slab was cut from the crystal at rev-vdW-DF2's lattice (a = 3.811 Å), and is 6.6 Å thick, with its lowest 50% of atoms held. In rev-vdW-DF2's tests of this slab with Cl, CO and an adatom, a finer k-mesh than the energies' moved an energy of adsorption by up to 0.01 eV (0.6%), a wider cell (where the site was the same) by 0.04 eV (2.1%), and more held layers by 0.06 eV (3.0%), where the percentages are of those energies' mean size. The clean slab has no moment in rev-vdW-DF2, but r²SCAN+rVV10 has a magnetic state that is 3 meV an atom lower, which isn't used.", "method": "Plane-wave PAW DFT in our DFT code. rev-vdW-DF2 made the structures and vibrations, from starts that learned potentials proposed, and r²SCAN+rVV10, optB88-vdW and RPBE are single points on those structures. optB88-vdW is close kin to rev-vdW-DF2, so their agreement shows little. RPBE has no dispersion, so it binds large fragments too weakly, to the slab and to each other. A star marks what is adsorbed. Energies are electronic, with no zero-point energy unless they say so. PET-MAD ran with D3 dispersion. The slab is Rh64, with its lowest 32 atoms held, in a cell of 1.01 nm² by 25 Å, with a dipole correction. Its k-mesh is 2×2 shifted for structures and 3×3 shifted for energies, which are extrapolated from a Gaussian smearing of 0.2 eV. Each energy had a search for lower electronic states. rev-vdW-DF2's also tested for a magnet, and the other methods have spin only where it found one. In a bond or a structure the slab's atoms are marked (s) and the layer's (l), and z is from the slab's highest atom under the layer alone. Atoms count as bonded within 1.22 times the sum of their covalent radii plus 0.1 Å, and hollows of different stacking aren't told apart. Wavenumbers are with the slab held still, so by the reduced mass the stretch of a bond to one of its atoms is too low, by up to about half where that atom is much the lighter. The layer is held still too, so the stretch of a heavy atom's bond to one of its light atoms can be several times too low. The layer's copies are spectators, and whatever the equation names is added to them. Every structure has that same count, which stay whole on the slab but are arranged anew, and its energy is taken against the layer alone, as its own search arranged it, which needn't be the lowest way. What is added can squeeze the spectators into the rest of a small cell, which can cost more than on a wide face at this coverage. Only a metal atom that is added, bare or in a complex, may bond to spectators, and not if one of its ligands is their like. Any other bond to one counts as another species, and so as another step. Whether such a layer would form, or last at a process's temperature, isn't tested here. Each reactant and product is at its lowest found, in a cell of its own with the whole layer. But RhCl(CO)2* was sought by landing the free molecule, so a lower form may lie behind a barrier. A path may pass through such a form, and the values still count from the given one.", "the_layer_alone_in_rev-vdW-DF2": {"copies_by_their_bonds": {"O to 3 Rh": 10}}, "search": "The learned potential PET-MAD began 18 scans and 40 guesses with the bonds half made, tried tops in 112 further arrangements of the spectators, and refined the lowest. DFT tried 2 of its lowest paths, and a lower one may exist. Moves between sites, of the spectators too, are taken to be faster than the step.", "known_errors": ["Against 15 barriers of small molecules on Ru, Rh, Ir and NiAl, derived from measurements (three are those of functionals that match molecular beams, one of them RPBE), the mean absolute error was 0.41 eV (46% of the mean size) in rev-vdW-DF2, 0.50 (55%) in r²SCAN+rVV10, 0.35 (39%) in optB88-vdW and 0.16 (18%) in RPBE. On average rev-vdW-DF2 put the 7 from the gas 0.56 eV (77%) too low, the 5 splittings on the surface 0.29 eV (31%) too low and the 3 recombinations 0.28 eV (22%) too high. In rev-vdW-DF2, 29 differences between them of over 0.2 eV (0.87 on average) were 58% off, and 86% had the right sign. So rev-vdW-DF2 missed our pass mark (0.2 eV and 25%, with differences under 50% off and 85% right in sign). RPBE met it. Trends between faces are barely tested. No measured case had a halogen, a precursor or a large ligand, or was on Mo or a silicide.", "In all 26 whole reactions that were checked against tabulated enthalpies (of metal halides, carbonyls and RuO₄), all four methods put the way from the gaseous precursor to the film too far uphill, by a mean 1.6 to 1.9 eV a molecule (47% to 57% of the mean size). Their spread doesn't show this error, and how it's shared among the steps is unknown.", "That check is of clean faces. Among spectators only two values were checked, water's binding among O on Ru and CO's barrier to burning among O on Rh (with 0.44 of a layer, against the measured 0.5), and the mean absolute error was 0.18 eV (20% of the mean size) in rev-vdW-DF2, 0.33 (37%) in r²SCAN+rVV10, 0.18 (21%) in optB88-vdW and 0.27 (30%) in RPBE. These are too few for a pass.", "A lower arrangement may exist. A fragment that is no step's reactant has seldom had such a start.", "Of 161 random states and tops on covered faces, a search twice as long from another seed found one lower by over 0.1 eV for 29 (18%), by 1.12 eV at most, and only a higher one for 25. It found one for 1 of the 2 that had none.", "In 14 random cases with no spin in the narrower cells, VASP's r²SCAN+rVV10 gave the saddles' heights over their two ends within 0.008 eV of this program's on average (1.0% of their mean size), and 0.04 eV at worst."], "outcome": "The top is a saddle that was converged on DFT's forces, with a negative curvature along its mode. DFT relaxations from its two sides gave the structures before and after it. Those could stop at 0.05 eV/Å, so either may be a shelf and no true minimum. It's the highest point of a path of several stages, not all of which DFT followed.", "top_above_the_reactants_eV": {"covered": {"rev-vdW-DF2": 1.32, "r²SCAN+rVV10": 1.44, "optB88-vdW": 1.32, "RPBE": 1.41, "range": "0.12 eV, 9% of their mean size (0.12 eV without RPBE)"}, "clean": {"r²SCAN+rVV10": 1.86, "optB88-vdW": 1.6, "RPBE": 1.54}}, "rates": {"about": "By transition-state theory, at kT/h over the highest in free energy of the top and the two sides, with no tunnelling, diffusion or count of equivalent paths. Where two fragments meet, a constant is per site, and is to be multiplied by both coverages. The adsorbate's atoms vibrate harmonically on a rigid slab, with imaginary modes and those under 50 cm⁻¹ raised to that, which understates the entropy of what is loosely bound. They leave out the layer's own vibrations and the entropy of its arrangements. The products apart have no energy here, so no rise to them is counted.", "°C": [200, 300, 400], "forward": {"rev-vdW-DF2_zero_point_change_to_the_top_eV": -0.05, "rev-vdW-DF2_prefactor_over_the_top_at_300_°C_per_s": "5.8e+12", "log10_rate_constant_per_s": {"rev-vdW-DF2": [-0.9, 1.5, 3.2], "r²SCAN+rVV10": [-2.1, 0.5, 2.4], "optB88-vdW": [-0.8, 1.6, 3.3], "RPBE": [-1.8, 0.8, 2.6], "range": [1.3, 1.1, 0.9], "range_without_RPBE": [1.3, 1.1, 0.9]}}}, "in_rev-vdW-DF2": {"apart": {"RhCl(CO)2*": "Rh to 1 Rh; Cl to 1 Rh; Rh to a spectator's O", "O*": "O to 3 Rh", "CO2*": "it lies clear of the slab"}, "along_the_path": {"before": {"eV_against_the_top_on_the_structures_mesh": -0.55, "parting_Rh1–C4_Å": 1.87, "forming_C4–O7_Å": 2.64, "bonded": "Rh to 2 Rh; Cl to 1 Rh; O to 3 Rh; Rh to a spectator's O"}, "top": {"eV_against_the_top_on_the_structures_mesh": 0.0, "parting_Rh1–C4_Å": 1.95, "forming_C4–O7_Å": 1.68, "bonded": "Rh to 2 Rh; Cl to 1 Rh; O to 3 Rh; Rh to a spectator's O"}, "after": {"eV_against_the_top_on_the_structures_mesh": -0.24, "parting_Rh1–C4_Å": 2.0, "forming_C4–O7_Å": 1.32, "bonded": "Rh to 3 Rh; Cl to 1 Rh; O to 2 Rh; Rh to a spectator's O"}}, "at_the_top": {"bonds_to_the_slab_Å": {"Rh1–Rh(s)": [2.85, 3.05], "Cl6–Rh(s)": [2.47], "O7–Rh(s)": [2.04, 2.06, 2.28]}, "own_bonds_Å": {"Rh1–C2": 1.88, "C2–O3": 1.15, "Rh1–C4": 1.95, "C4–O5": 1.17, "Rh1–Cl6": 2.42, "C4–O7": 1.68}, "bader_charge_e": -0.36, "bader_charges_e": {"Rh1": 0.7, "C2": 1.04, "O3": -1.07, "C4": 1.18, "O5": -1.07, "Cl6": -0.37, "O7": -0.76}, "work_function_eV": {"the_layer_alone": 6.58, "with_it": 6.3}, "wavenumbers_cm-1": "428i 46 68 77 89 99 118 162 169 196 257 276 351 381 451 465 476 571 622 1887 2054", "to_the_nearest_spectators_Å": ["Rh1–O(l) 2.01", "Cl6–O(l) 2.83", "O7–O(l) 3.01"], "structure_Å": "Rh1 0.00 0.00 2.40; C2 -0.95 -1.26 3.42; O3 -1.53 -1.99 4.08; C4 -1.45 1.26 2.75; O5 -1.87 2.02 3.54; Cl6 1.95 -1.44 2.28; O7 -2.35 1.12 1.35; Rh(s) -1.24 0.30 -0.15; Rh(s) 1.48 0.30 -0.25; Rh(s) 2.70 -1.96 -0.01; Rh(s) -3.86 0.31 -0.16; Rh(s) -2.57 2.56 -0.12; O(l) 1.05 1.38 1.38; O(l) 4.11 -2.79 1.05; O(l) -2.58 4.11 1.10"}}, "doubts": ["Some of these results are doubtful; see the notes after them."], "notes_on_the_results": {"doubts": ["Past the top the new bond has formed, but the products are still joined. DFT didn't follow the rest of the way, so the barrier may be too low.", "On the clean face, past the top the new bond has formed, but the products are still joined. DFT didn't follow the rest of the way, so the barrier may be too low."]}, "run_times": ["a search for a fragment's layers with the learned potential PET-MAD (84 atoms): 712 s on 16 vCPUs (AMD EPYC).", "anneals by molecular dynamics, and relaxations with a learned potential, and not DFT (74 atoms): 93 s on one shared H100.", "relaxations with a learned potential, and not DFT (74 atoms): 2 s on one shared H100.", "rev-vdW-DF2 relaxation of a slab in our DFT code, 5 runs (74 atoms): 32 to 193 s each on 16 vCPUs (AMD EPYC, Intel Xeon).", "rev-vdW-DF2 single point on a slab in our DFT code, with a search for lower electronic states, 4 runs (74 to 81 atoms): 20 to 1,164 s each on 16 vCPUs (AMD EPYC, Intel Xeon).", "a search for a fragment's poses with the learned potential PET-MAD (70 atoms): 605 s on 16 vCPUs (AMD EPYC).", "a search for a step's saddles with the learned potential PET-MAD, 2 runs (71 to 81 atoms): 1,676 to 3,869 s each on 16 vCPUs (AMD EPYC).", "a search for a fragment's poses among spectators with the learned potential PET-MAD (80 atoms): 757 s on 16 vCPUs (Intel Xeon).", "rev-vdW-DF2 search for a saddle and its ends in our DFT code, with the learned potential PET-MAD choosing the steps (81 atoms): 654 s on 16 vCPUs (AMD EPYC).", "r²SCAN+rVV10 single point on a slab in our DFT code, with a search for lower electronic states, 2 runs (74 to 81 atoms): 158 to 258 s each on 16 vCPUs (AMD EPYC).", "optB88-vdW single point on a slab in our DFT code, with a search for lower electronic states, 2 runs (74 to 81 atoms): 47 to 151 s each on 16 vCPUs (AMD EPYC, Intel Xeon).", "RPBE single point on a slab in our DFT code, with a search for lower electronic states, 2 runs (74 to 81 atoms): 31 to 128 s each on 16 vCPUs (AMD EPYC, Intel Xeon).", "rev-vdW-DF2 force constants of an adsorbate by finite differences in our DFT code, 2 runs (81 atoms): 377 to 1,474 s each on 16 vCPUs (Intel Xeon)."]}